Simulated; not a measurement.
{"formula": "SeO2", "space_group": "Pmc2_1", "property": "piezoelectric response", "method": {"name": "r²SCAN+rVV10, from the Berry phases and stresses of strained cells, the Born charges and the vibrations at Γ, at 0 K, with the response to a field in r²SCAN", "program": "dft", "known_error": "In our tests of r²SCAN on three crystals like wurtzite, d₃₃ was 2 to 20% from the measured one, and a soft crystal's coefficients, or those whose electrons' and atoms' parts largely cancel, can be much further off."}, "notes": ["The coefficients are the independent ones of one domain, in Voigt's notation, with x along a and y in the plane of a and b. e is for a held strain, and d for a free crystal.", "The remaining notes are on the crystal's structure and ground state.", "The gap in r²SCAN+rVV10 is typically 20 to 30% too narrow, by our tests."], "values": {"largest_longitudinal_e_C_per_m2": 1.08, "largest_longitudinal_d_pC_per_N": 37.0, "largest_shear_d_pC_per_N": 55.6, "size_of_hydrostatic_d_pC_per_N": 26.0, "largest_longitudinal_g_mV_m_per_N": 445, "largest_thickness_coupling_k2_percent": 30.3, "largest_shear_thickness_coupling_k2_percent": 23.3, "largest_clamped_film_e31f_C_per_m2": 0.49, "largest_harvesting_figure_GPa": 3.0, "e_C_per_m2": {"e15": 0.85, "e24": 0.25, "e31": 0.53, "e32": 0.14, "e33": 0.83}, "d_pC_per_N": {"d15": 55.6, "d24": 21.2, "d31": 2.8, "d32": -13.7, "d33": 36.8}, "elastic_constants_GPa": {"C11": 148, "C12": 13.8, "C13": 8.0, "C22": 53.1, "C23": 22.4, "C33": 30.3, "C44": 11.6, "C55": 15.3, "C66": 16.2}}, "structure": {"cell": {"a": 5.082, "b": 4.488, "c": 7.329}, "sites": [["Se", "2a", 0, 0.1265, 0], ["Se", "2b", 0.5, 0.2542, 0.3788], ["O", "2a", 0, 0.268, 0.205], ["O", "2b", 0.5, 0.3907, 0.9222], ["O", "4c", 0.2506, 0.1493, 0.5427]], "relaxed_in": "r²SCAN+rVV10", "starting_structure": "a calculated one from the Materials Project"}, "ground_state": {"method": "r²SCAN+rVV10", "program": "dft", "energy_above_hull_meV_per_atom": 0, "magnetic_order": "none"}, "notes_on_the_results": {"notes": ["The longitudinal e is largest in size along (x, y, z) = (0.69, 0.00, 0.73), at +1.08 C/m². Of that, −0.45 comes from the electrons with the atoms held, and +1.53 from the atoms' shifts.", "A plate's most nearly longitudinal thickness vibration has a coupling k² of up to 30.3%, with the plate's normal along c. Along it, the static permittivity with the cell held is 5.9, and the stiffness against stretching is 30 GPa. A shear thickness vibration's k² is up to 23.3%, with the normal along a.", "In a film that its substrate holds in the plane, the transverse coefficient e₃₁,f, which is the charge on its faces for a stretch in the plane, is up to 0.49 C/m² in size, with the film's normal along (x, y, z) = (0.65, 0.00, 0.76). The harvesting figure e₃₁,f²/ε is up to 3.0 GPa, with the normal along c, where the film's relative permittivity is 8.5.", "In size, the largest longitudinal d is 37.0 pC/N, along (x, y, z) = (0.31, 0.00, 0.95). The largest voltage coefficient g of a plate with electrodes on its faces, which is d over the free crystal's permittivity, both along its normal, is 445 mV m/N, along c. The largest shear coefficient of any cut is 55.6 pC/N in size, with the field along a, and the shear in a plane that contains the field. The hydrostatic coefficient, which is the polarisation that an equal pressure on all sides gives, is 26.0 pC/N in size. For a field along the polar axis, in whichever sense gives the larger result, the least of the three principal strain coefficients is −13.7 pC/N."]}, "run_times": {"this_property": ["r²SCAN+rVV10 finite-difference Γ-point phonons with their ground state (12 atoms, 72 k-points): 6.2 min on 16 vCPUs (AMD EPYC).", "r²SCAN DFPT permittivity and Born charges with their ground state (12 atoms, 72 k-points, 288-point k-mesh for the field's response in a reduced basis): 54 s on 16 vCPUs (AMD EPYC).", "r²SCAN+rVV10 single point with Berry-phase polarisation, 7 runs (12 atoms, 120 k-points): 29 to 31 s each on 4 vCPUs (AMD EPYC), summing to 3.5 min.", "Together these used 2.1 vCPU-hours."]}}